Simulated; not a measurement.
{"formula": "Sc4Zr2C3S3", "space_group": "C2/c", "property": "electric field gradients and quadrupole couplings", "method": {"name": "r²SCAN", "program": "dft", "known_error": "In our tests on 74 crystals, 83 quadrupole couplings of various elements lay typically 10% from the measured ones, and within 25% four times in five, though small ones can be far off."}, "notes": ["The gradients are for atoms at rest. Vzz is the tensor's principal value of largest size. A coupling is the size of eQVzz/h, for the isotope's tabulated quadrupole moment Q (Stone, IAEA, INDC(NDS)-0833, 2021). A site's number counts its element's sites in the structure's order."], "caution": "Some of these results are doubtful; see the notes after them.", "structure": {"cell": {"a": 10.31, "b": 5.955, "c": 12.499, "beta": 106.03}, "sites": [["Sc", "8f", 0.118, 0.08, 0.1036], ["Sc", "8f", 0.214, 0.0858, 0.3964], ["Zr", "8f", 0.052, 0.415, 0.9002], ["C", "4c", 0.25, 0.25, 0], ["C", "8f", 0.0807, 0.2576, 0.5], ["S", "4e", 0, 0.9194, 0.25], ["S", "8f", 0.1679, 0.4158, 0.25]], "relaxed_in": "r²SCAN", "starting_structure": "a calculated one from the Open Quantum Materials Database"}, "values": {"sites": {"Sc1": {"Vzz_1e21_V_per_m2": 0.45, "asymmetry": 0.61, "Vzz_axis": "towards a neighbouring C", "isotope": "45Sc", "quadrupole_coupling_size_MHz": 2.4, "highest_NQR_line_MHz": 0.494}, "Sc2": {"Vzz_1e21_V_per_m2": 0.43, "asymmetry": 0.7, "Vzz_axis": "towards a neighbouring C", "isotope": "45Sc", "quadrupole_coupling_size_MHz": 2.28, "highest_NQR_line_MHz": 0.463}, "Zr": {"Vzz_1e21_V_per_m2": 1.27, "asymmetry": 0.21, "isotope": "91Zr", "quadrupole_coupling_size_MHz": 5.4, "highest_NQR_line_MHz": 1.61}, "C1": {"Vzz_1e21_V_per_m2": -0.9, "asymmetry": 0.28}, "C2": {"Vzz_1e21_V_per_m2": 0.53, "asymmetry": 0.39}, "S1": {"Vzz_1e21_V_per_m2": 2.32, "asymmetry": 0.42, "isotope": "33S", "quadrupole_coupling_size_MHz": 3.9, "highest_NQR_line_MHz": 2.0}, "S2": {"Vzz_1e21_V_per_m2": 2.03, "asymmetry": 0.51, "isotope": "33S", "quadrupole_coupling_size_MHz": 3.41, "highest_NQR_line_MHz": 1.78}}}, "ground_state": {"method": "r²SCAN", "program": "dft", "energy_above_hull_meV_per_atom": 26, "magnetic_order": "none"}, "notes_on_the_results": {"notes": ["At Zr, C1, C2, S1 and S2, a coarser mesh of k-points may change the gradient by up to a quarter, or by 0.04 × 10²¹ V/m² where it is small."]}, "run_times": {"this_property": ["r²SCAN single point with electric field gradients, 2 runs (24 atoms): 17 s (540 k-points) and 32 s (240 k-points) on 16 vCPUs."]}}